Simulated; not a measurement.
{"formula": "Na2TlScBr6", "space_group": "R3", "property": "relaxed structure and formation energy", "method": {"name": "r²SCAN+rVV10", "program": "our DFT code"}, "notes": ["A learned potential took the relaxation's first steps, and DFT finished it. No distortion of lower symmetry was looked for, except any that an order of spins or orbitals brings, so the crystal may be unstable against one.", "The values with spin–orbit coupling rest on a further run, with no atom moved. All the others leave it out. In our tests on six compounds, our DFT code and VASP differed by 0.01 eV per atom on average in the coupling's effect on the formation energy.", "The hull is built from a list of measured and predicted phases of these elements, in the same method. Most of those were relaxed by a learned potential and then loosely by DFT, which in a few left the potential's cell as it was.", "In our tests the cohesive energies of 22 transition metals missed by 0.4 eV per atom on average, and a compound carries its elements' errors in proportion.", "Without spin–orbit coupling, which lowers free atoms of Tl, Pb, Bi and Po, the cohesive energy is too high.", "A label such as Na1 counts that element's sites, in the structure's order.", "The formation energy is relative to bcc Na, hcp Tl, hcp Sc (ferromagnetic in r²SCAN+rVV10, unlike the real metal; the moments lower that metal by about 40 meV per Sc atom) and solid Br₂.", "Our list of phases has no other structure of this formula, so none was compared.", "The gap of a halide in r²SCAN+rVV10 is typically 25 to 35% too narrow, by our tests."], "structure": {"cell": {"a": 7.299, "c": 20.051}, "sites": [["Na", "3a", 0, 0, 0], ["Na", "3a", 0, 0, 0.4801], ["Tl", "3a", 0, 0, 0.1896], ["Sc", "3a", 0, 0, 0.6703], ["Br", "9b", -0.0001, 0.3041, 0.7428], ["Br", "9b", 0.0465, 0.7386, 0.5878]], "relaxed_in": "r²SCAN+rVV10", "before_relaxation": {"source": "a calculated one from the Alexandria database", "space_group": "R3", "cell": {"a": 7.481, "c": 20.504}, "sites": [["Na", "3a", 0, 0, 0], ["Na", "3a", 0, 0, 0.4829], ["Tl", "3a", 0, 0, 0.1925], ["Sc", "3a", 0, 0, 0.6753], ["Br", "9b", 0.0044, 0.3024, 0.7459], ["Br", "9b", 0.0344, 0.7361, 0.5936]]}}, "values": {"formation_energy_eV_per_atom": -1.661, "energy_above_hull_meV_per_atom": 39, "cohesive_energy_eV_per_atom": 3.43, "band_gap_eV": 3.14, "gap_is_direct": false, "least_direct_gap_eV": 3.21, "density_g_per_cm3": 4.17, "volume_Å3_per_atom": 30.84, "magnetic_order": "none", "formation_energy_with_spin_orbit_eV_per_atom": -1.642, "band_gap_with_spin_orbit_eV": 3.06, "least_direct_gap_with_spin_orbit_eV": 3.12, "dimensions_of_bonding": 3, "is_polar": true, "nearest_neighbours_Å": {"Sc–Br": 2.65, "Na–Br": 2.87, "Tl–Br": 3.15}, "neighbours": {"Na1": "6 Br (3 at 2.87 and 3 at 2.97 Å) [NaBr₆ octahedron, angles 77 to 96°]", "Na2": "6 Br (3 at 2.91 and 3 at 3.01 Å) [NaBr₆ octahedron, angles 74 to 99°]", "Tl": "6 Br (3 at 3.15 and 3 at 3.41 Å) [TlBr₆ octahedron, angles 80 to 104°]", "Sc": "6 Br (3 at 2.65 and 3 at 2.67 Å) [ScBr₆ octahedron, angles 86 to 95°]", "Br1": "1 Sc at 2.65 Å, 2 Na at 2.91 and 2.97 Å and 1 Tl at 3.41 Å", "Br2": "1 Sc at 2.67 Å, 2 Na at 2.87 and 3.01 Å and 1 Tl at 3.15 Å"}, "shortest_distances_of_other_pairs_Å": {"Na–Tl": 3.8, "Na–Sc": 3.81}, "lowest_mixture_of_other_formulas": [{"formula": "NaBr", "space_group": "Fm-3m", "share_of_atoms": 0.4, "formation_energy_eV_per_atom": -1.8, "structure_is_from": "the Materials Project"}, {"formula": "Tl3ScBr6", "space_group": "P4_2/m", "share_of_atoms": 0.333, "formation_energy_eV_per_atom": -1.377, "structure_is_by_analogy": true}, {"formula": "ScBr3", "space_group": "R-3", "share_of_atoms": 0.267, "formation_energy_eV_per_atom": -1.954, "structure_is_by_analogy": true}], "energy_above_that_mixture_meV_per_atom": 39}, "notes_on_the_results": {"notes": ["Through its 6 Br, Na1 shares a face with 1 Tl, edges with 3 Sc, and corners with 6 Na (Na–Br–Na 122 to 146°) and 3 Tl. Through its 6 Br, Na2 shares a face with 1 Sc, edges with 3 Tl, and corners with 6 Na (Na–Br–Na 122 to 146°) and 3 Sc. Through its 6 Br, Tl shares a face with 1 Na, edges with 3 Na, and corners with 3 Na and 6 Sc. Through its 6 Br, Sc shares a face with 1 Na, edges with 3 Na, and corners with 3 Na and 6 Tl.", "No moments survive from a start with parallel spins.", "The band gap is indirect, from a point near k = (0.17, 0, 0.67) to the zone-boundary point k = (0.5, 0, 0.5). The least direct gap lies at a point near k = (0.3, −0.07, 0.17). Here k is in the reciprocal axes of the conventional cell."], "on_the_method": {"known_error": "On compounds with a large volume per atom in our tests, it missed measured formation enthalpies by 0.06 eV per atom and volumes by 1.7% on average. Its competing phases and elements may have used any of our builds. Put on one zero, their energies agreed within 0.13 meV per atom in nine of ten, but about one magnetic run in fifty ended in another state."}}, "run_times": {"relaxation_and_ground_state": ["The learned potential PET-MAD, first guess at the structure, which DFT may not use (10 atoms): 12 s on 4 vCPUs (Intel Xeon).", "Our DFT code, r²SCAN+rVV10 single point, 2 runs (10 atoms): 11 s (25 k-points) and 13 s (3×3×3 k-mesh, spin-polarised) on 4 vCPUs (Intel Xeon).", "Our DFT code, r²SCAN+rVV10 relaxation (10 atoms, 3×3×3 k-mesh, 7 steps): 19 s on 4 vCPUs (Intel Xeon).", "Our DFT code, r²SCAN+rVV10 relaxation (10 atoms, 5×5×5 k-mesh, 2 steps): 10 s on 16 vCPUs (Intel Xeon).", "Our DFT code, r²SCAN+rVV10 single point with band energies, 2 runs (10 atoms, 50 k-points): 8 s (bands at 47 k-points) and 13 s (bands at 38 k-points) on 16 vCPUs.", "Our DFT code, r²SCAN+rVV10 single point with band energies (10 atoms, 50 k-points, bands at 19 k-points): 13 s on 4 vCPUs (Intel Xeon).", "Our DFT code, r²SCAN+rVV10+SOC single point with band energies (10 atoms, 25 k-points, bands at 11 k-points): 7 s on 16 vCPUs (Intel Xeon).", "Together these used 15 vCPU-minutes."]}}